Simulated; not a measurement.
{"series": "Ions by the loss of iPr from MH(iPr)3, in the gas", "what_changes": "the central atom, M", "about": "These values are gathered from the members' own records, and the series may have further members that aren't given here. A pair of members is compared in the methods that have both. The methods disagree on it if two put it in opposite orders, each by more than any stated margin, and it's otherwise too close to tell if one is within that margin. Signs are counted likewise. A percentage is null where the mean size is within the margin. Agreement between methods doesn't show that they're right.", "quantities": [{"quantity": "the threshold at 0 K of dissociative attachment, with the electron on what is lost, in eV", "methods_and_checks": ["A threshold is the least energy that an electron has to bring for the parts at rest, with no barrier or resonance calculated, and a negative one means that the step gives out energy. Single points in PySCF, in a triple-zeta basis with diffuse functions (quadruple zeta for CCSD(T)), on ωB97X-D3(BJ) structures, with a shared spin–orbit shift and, unless the value is vertical, zero-point energy. A member may never have been made. Each ion has the lowest form that any start reached. Other isomers weren't searched for, and may lie lower. Thresholds of attachment aren't checked against measurements."], "members": [{"member": "e⁻ + TiH(iPr)3 → TiH(iPr)2 + iPr⁻", "note": "TiH(iPr)2 has 4 further Ti–H contacts at a bonding distance (2.14 Å).", "ωB97M-V": 2.55, "PBE0-D3(BJ)": 2.58, "r²SCAN-D4": 2.65, "B2GP-PLYP-D3(BJ)": 2.86}, {"member": "e⁻ + ZrH(iPr)3 → ZrH(iPr)2 + iPr⁻", "note": "ZrH(iPr)3 has 1 further Zr–C contact at a bonding distance (2.63 Å) and 3 further Zr–H contacts at a bonding distance (2.28, 2.32, 2.35 Å). ZrH(iPr)2 has 2 further Zr–H contacts at a bonding distance (2.24, 2.33 Å) and 1 further Zr–C contact at a bonding distance (2.61 Å).", "ωB97M-V": 3.04, "PBE0-D3(BJ)": 3.06, "r²SCAN-D4": 2.94, "B2GP-PLYP-D3(BJ)": 3.16}, {"member": "e⁻ + HfH(iPr)3 → HfH(iPr)2 + iPr⁻", "ωB97M-V": 3.54, "PBE0-D3(BJ)": 3.49, "r²SCAN-D4": 3.36, "B2GP-PLYP-D3(BJ)": 3.6}], "agreement": {"margin": 0.05, "all methods": {"on_each_member's_sign": {"agree": 3, "disagree": 0}, "on_each_pair's_order": {"agree": 3, "disagree": 0}}, "PBE0-D3(BJ) against ωB97M-V": {"on_each_member's_sign": {"agree": 3, "disagree": 0}, "on_each_pair's_order": {"agree": 3, "disagree": 0}, "mean_difference": 0.0, "mean_absolute_difference_as_percent_of_the_mean_size": 1.1, "mean_absolute_difference_in_changes_between_members_as_percent_of_their_mean_size": 8.1}, "r²SCAN-D4 against ωB97M-V": {"on_each_member's_sign": {"agree": 3, "disagree": 0}, "on_each_pair's_order": {"agree": 3, "disagree": 0}, "mean_difference": -0.06, "mean_absolute_difference_as_percent_of_the_mean_size": 4.2, "mean_absolute_difference_in_changes_between_members_as_percent_of_their_mean_size": 28.3}, "B2GP-PLYP-D3(BJ) against ωB97M-V": {"on_each_member's_sign": {"agree": 3, "disagree": 0}, "on_each_pair's_order": {"agree": 3, "disagree": 0}, "mean_difference": 0.163, "mean_absolute_difference_as_percent_of_the_mean_size": 5.4, "mean_absolute_difference_in_changes_between_members_as_percent_of_their_mean_size": 25.3}}}, {"quantity": "the threshold at 0 K of dissociative ionisation, in eV", "methods_and_checks": ["A threshold is the least energy that an electron has to bring for the parts at rest, with no barrier or resonance calculated, and a negative one means that the step gives out energy. Single points in PySCF, in a triple-zeta basis with diffuse functions (quadruple zeta for CCSD(T)), on ωB97X-D3(BJ) structures, with a shared spin–orbit shift and, unless the value is vertical, zero-point energy. A member may never have been made. Each ion has the lowest form that any start reached. Other isomers weren't searched for, and may lie lower. The check that follows covers only the members that are marked as within it. On 16 measured thresholds of dissociative ionisation (of halomethanes, three hydrides and three carbonyls), ωB97M-V is off by a mean of 0.25 eV (2.1%), which passes the limit of 3% that was set beforehand, as do its trends."], "members": [{"member": "e⁻ + TiH(iPr)3 → TiH(iPr)2⁺ + iPr + 2 e⁻", "ωB97M-V": 7.95, "PBE0-D3(BJ)": 7.78, "r²SCAN-D4": 7.7, "B2GP-PLYP-D3(BJ)": 7.92}, {"member": "e⁻ + ZrH(iPr)3 → ZrH(iPr)2⁺ (rearranged) + iPr + 2 e⁻", "note": "ZrH(iPr)3 has 1 further Zr–C contact at a bonding distance (2.63 Å) and 3 further Zr–H contacts at a bonding distance (2.28, 2.32, 2.35 Å). ZrH(iPr)2⁺ has 1 new Zr–H contact at a bonding distance (2.17 Å). So this value isn't comparable with an intact ion's.", "ωB97M-V": 7.95, "PBE0-D3(BJ)": 7.8, "r²SCAN-D4": 7.7, "B2GP-PLYP-D3(BJ)": 7.97}, {"member": "e⁻ + HfH(iPr)3 → HfH(iPr)2⁺ (rearranged) + iPr + 2 e⁻", "note": "HfH(iPr)2⁺ has 2 new Hf–C contacts at a bonding distance (2.56 Å) and 3 new Hf–H contacts at a bonding distance (2.17, 2.18 Å). So this value isn't comparable with an intact ion's.", "ωB97M-V": 8.52, "PBE0-D3(BJ)": 8.35, "r²SCAN-D4": 8.23, "B2GP-PLYP-D3(BJ)": 8.54}], "agreement": {"margin": 0.05, "all methods": {"on_each_member's_sign": {"agree": 3, "disagree": 0}, "on_each_pair's_order": {"agree": 2, "disagree": 0, "too_close_to_tell": 1}}, "PBE0-D3(BJ) against ωB97M-V": {"on_each_member's_sign": {"agree": 3, "disagree": 0}, "on_each_pair's_order": {"agree": 2, "disagree": 0, "too_close_to_tell": 1}, "mean_difference": -0.163, "mean_absolute_difference_as_percent_of_the_mean_size": 2.0, "mean_absolute_difference_in_changes_between_members_as_percent_of_their_mean_size": 3.5}, "r²SCAN-D4 against ωB97M-V": {"on_each_member's_sign": {"agree": 3, "disagree": 0}, "on_each_pair's_order": {"agree": 2, "disagree": 0, "too_close_to_tell": 1}, "mean_difference": -0.263, "mean_absolute_difference_as_percent_of_the_mean_size": 3.2, "mean_absolute_difference_in_changes_between_members_as_percent_of_their_mean_size": 7.0}, "B2GP-PLYP-D3(BJ) against ωB97M-V": {"on_each_member's_sign": {"agree": 3, "disagree": 0}, "on_each_pair's_order": {"agree": 2, "disagree": 0, "too_close_to_tell": 1}, "mean_difference": 0.00333, "mean_absolute_difference_as_percent_of_the_mean_size": 0.3, "mean_absolute_difference_in_changes_between_members_as_percent_of_their_mean_size": 8.8}}}, {"quantity": "the threshold at 0 K of dissociative attachment, with the electron on what remains, in eV", "methods_and_checks": ["A threshold is the least energy that an electron has to bring for the parts at rest, with no barrier or resonance calculated, and a negative one means that the step gives out energy. Single points in PySCF, in a triple-zeta basis with diffuse functions (quadruple zeta for CCSD(T)), on ωB97X-D3(BJ) structures, with a shared spin–orbit shift and, unless the value is vertical, zero-point energy. A member may never have been made. Each ion has the lowest form that any start reached. Other isomers weren't searched for, and may lie lower. Thresholds of attachment aren't checked against measurements."], "members": [{"member": "e⁻ + TiH(iPr)3 → TiH(iPr)2⁻ (rearranged) + iPr", "note": "TiH(iPr)2⁻ has 4 stretched or broken Ti–H bonds (3.24, 3.27, 3.34, 3.36 Å). So this value isn't comparable with an intact ion's.", "ωB97M-V": 1.62, "PBE0-D3(BJ)": 1.67, "r²SCAN-D4": 1.81, "B2GP-PLYP-D3(BJ)": 1.99}, {"member": "e⁻ + ZrH(iPr)3 → ZrH(iPr)2⁻ (rearranged) + iPr", "note": "ZrH(iPr)3 has 1 further Zr–C contact at a bonding distance (2.63 Å) and 3 further Zr–H contacts at a bonding distance (2.28, 2.32, 2.35 Å). ZrH(iPr)2⁻ has 2 new Zr–H contacts at a bonding distance (2.35 Å). So this value isn't comparable with an intact ion's. The triplet of ZrH(iPr)2⁻ lies too close to its singlet to be sure of its spin.", "ωB97M-V": 2.46, "PBE0-D3(BJ)": 2.4, "r²SCAN-D4": 2.27, "B2GP-PLYP-D3(BJ)": 2.43}, {"member": "e⁻ + HfH(iPr)3 → HfH(iPr)2⁻ + iPr", "ωB97M-V": 2.87, "PBE0-D3(BJ)": 2.73, "r²SCAN-D4": 2.61, "B2GP-PLYP-D3(BJ)": 2.79}], "agreement": {"margin": 0.05, "all methods": {"on_each_member's_sign": {"agree": 3, "disagree": 0}, "on_each_pair's_order": {"agree": 3, "disagree": 0}}, "PBE0-D3(BJ) against ωB97M-V": {"on_each_member's_sign": {"agree": 3, "disagree": 0}, "on_each_pair's_order": {"agree": 3, "disagree": 0}, "mean_difference": -0.05, "mean_absolute_difference_as_percent_of_the_mean_size": 3.6, "mean_absolute_difference_in_changes_between_members_as_percent_of_their_mean_size": 15.2}, "r²SCAN-D4 against ωB97M-V": {"on_each_member's_sign": {"agree": 3, "disagree": 0}, "on_each_pair's_order": {"agree": 3, "disagree": 0}, "mean_difference": -0.0867, "mean_absolute_difference_as_percent_of_the_mean_size": 9.2, "mean_absolute_difference_in_changes_between_members_as_percent_of_their_mean_size": 36.0}, "B2GP-PLYP-D3(BJ) against ωB97M-V": {"on_each_member's_sign": {"agree": 3, "disagree": 0}, "on_each_pair's_order": {"agree": 3, "disagree": 0}, "mean_difference": 0.0867, "mean_absolute_difference_as_percent_of_the_mean_size": 6.9, "mean_absolute_difference_in_changes_between_members_as_percent_of_their_mean_size": 36.0}}}]}